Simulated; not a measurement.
{"formula": "Ca2TiPt4Ge3", "space_group": "P-4m2", "property": "optical response and colour of a metal", "method": {"name": "r²SCAN", "program": "dft", "known_error": "In our tests on 21 metals, its reflectance near 633 nm missed the measured one by 4 percentage points in the median, but by 19 to 28 in copper, TiN and AuAl₂, and in an earlier test by 38 in VN."}, "notes": ["The spectrum is that of independent particles, without local fields or spin–orbit coupling. The free electrons' damping isn't calculated, but taken as 0.1 eV. The transitions between bands are smeared by 0.1 eV, and their lifetimes, which would smooth peaks and dips, are left out.", "A reflectance is a flat surface's at normal incidence, and the colour is that of its mirror reflection in daylight. They and ε are means over polarisations. The film is free-standing and has that mean ε, and the sunlight is AM1.5G. The sphere is far smaller than the wavelength, and a value for a range is a mean over photon energy. The dip is the lowest clear local minimum from 390 to 750 nm, and its place is only rough.", "The lowest plasmon is taken as the first energy at which ε₁ rises through zero with an ε₂ under 2, or under 5 if that zero is sharp. The strongest peak of energy loss can lie far higher. Over 8 eV ε₁ often grazes zero, so the plasmon can be many eV wide, and another zero could have counted. Its energy hasn't been tested against measurement."], "structure": {"cell": {"a": 4.09, "c": 11.068}, "sites": [["Ca", "2g", 0, 0.5, 0.2591], ["Ti", "1a", 0, 0, 0], ["Pt", "1c", 0.5, 0.5, 0.5], ["Pt", "1d", 0, 0, 0.5], ["Pt", "2g", 0, 0.5, 0.859], ["Ge", "1b", 0.5, 0.5, 0], ["Ge", "2g", 0, 0.5, 0.6374]], "relaxed_in": "r²SCAN", "starting_structure": "a calculated one from the Alexandria database"}, "values": {"unscreened_plasma_energy_of_free_electrons_eV": 2.94, "least_unscreened_plasma_energy_over_polarisations_eV": 2.72, "polarisation_of_plasmon_and_onset": "across c", "lowest_plasmon_eV": 15.05, "interband_onset_eV": null, "reflectance_percent": {"450 nm": 47, "550 nm": 51, "633 nm": 48, "650 nm": 47}, "permittivity_at_633_nm": {"ε1": 4.7, "ε2": 18}, "dip_in_reflectance": {"wavelength_nm": 670, "reflectance_percent": 46}, "interband_ε2": {"0.5 eV": 62, "0.75 eV": 30, "1 eV": 21, "1.25 eV": 20, "1.5 eV": 20, "2 eV": 18, "3 eV": 9.4, "5 eV": 8.3}, "colour_CIELAB": {"L*": 76, "a*": -3, "b*": 3, "C*": 4}, "sunlight_absorbed_by_an_opaque_piece_percent": 48, "daylight_through_a_10_nm_film_percent": 25, "width_of_hyperbolic_range_eV": 0.0, "absorption_of_a_small_sphere_in_water_um2_per_um3": {"400 to 700 nm": 18, "700 to 1350 nm": 6.9}, "mean_interband_ε2_from_800_to_2500_nm": 27}, "ground_state": {"method": "r²SCAN", "program": "dft", "energy_above_hull_meV_per_atom": 53, "magnetic_order": "none"}, "notes_on_the_results": {"notes": ["The free electrons' plasma energy is 2.94 eV (3.0 across c and 2.7 along c). The plasmon is given for light polarised across c, where the crystal conducts best. That polarisation's ε₁ first rises through zero at 1.28 eV, but with an ε₂ of 14 that is too damped to count as a plasmon. The lowest zero that is sharp, or has little loss, is the plasmon at 15.05 eV.", "For light polarised across c, the ε₂ of the transitions between bands is already over 1 at 0.3 eV, the lowest energy that is looked at, so no onset is given. A clear window, in which it stays under 1 just above the plasmon, is looked for only where the plasmon lies under 5 eV.", "At 633 nm, by axis, ε is 6.4 + 15i across c and 1.2 + 24i along c. Depending on the polarisation, it reflects 44% across c and 56% along c, a contrast of 12 points.", "The absorption of a small sphere of it in water has no strong, clear peak between 0.5 and 5 eV, but rises to 54 μm² per μm³ by 5 eV. The sphere's plasmon needs ε₁ near −3.5 and a small ε₂.", "From 2.13 eV to 3.22 eV, ε₁ is negative for one polarisation and positive for another, and that is the widest of several such stretches. But to count as hyperbolic it has to be larger in size than ε₂ in both, and no such range is 0.05 eV wide. Within that stretch it comes nearest at 2.76 eV, where ε is 2.8 + 12i across c and −6.4 + 9.6i along c."]}, "run_times": {"this_property": ["r²SCAN single point with independent-particle optics (10 atoms, 324 k-points, 162-point k-mesh for the optics, 165 bands, k·p interpolation between the k-points): 1.8 min on 4 vCPUs (AMD EPYC)."]}}